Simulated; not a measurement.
{"formula": "Hg3GeTe2F6", "space_group": "P-3m1", "property": "Bader charges", "method": {"name": "r²SCAN+rVV10, with Bader's analysis of the density", "program": "our DFT code", "known_error": "In our tests on over 100 crystals, our DFT code's and VASP's mean charges of an element differed by 0.01 e in the median, and by about 0.3 e at most, in perchlorates, where our DFT code's match a calculation with all the electrons."}, "notes": ["A Bader charge is not an oxidation state: in a salt it's usually smaller, and in an alloy it also counts how the atoms share the space.", "Our own script averages the atoms' charges, and gives any maximum of the density on a bond between two like atoms of a non-metal or metalloid to those atoms.", "The values leave out spin–orbit coupling.", "The remaining notes are on the crystal's structure and ground state.", "The gap of a halide in r²SCAN+rVV10 is typically 25 to 35% too narrow, by our tests."], "caution": "The crystal's structure or ground state is in some doubt; see the notes after the results.", "structure": {"cell": {"a": 7.661, "c": 4.661}, "sites": [["Hg", "3e", 0.5, 0, 0], ["Ge", "1b", 0, 0, 0.5], ["Te", "2d", "1/3", "2/3", 0.3149], ["F", "6i", 0.1121, 0.8879, 0.2802]], "relaxed_in": "r²SCAN+rVV10", "starting_structure": "a calculated one, made by putting other elements into a structure from the Materials Project or the Crystallography Open Database and relaxing it with the learned potential PET-OMat"}, "values": {"mean_charges_e": {"Hg": 0.4, "Ge": 2.79, "Te": 0.31, "F": -0.77}, "mean_basin_volumes_Å3": {"Hg": 27.4, "Ge": 5.5, "Te": 31.1, "F": 14.5}}, "ground_state": {"method": "r²SCAN+rVV10", "program": "our DFT code", "energy_above_hull_meV_per_atom": 47, "magnetic_order": "none"}, "notes_on_the_results": {"notes": ["The remaining notes are on the crystal's structure and ground state.", "The crystal lies 47 meV per atom above another structure of this formula, one from Alexandria in space group C2/m."]}, "run_times": {"this_property": ["Our DFT code, r²SCAN+rVV10 single point with Bader charges (12 atoms, 200 k-points): 29 s on 4 vCPUs (Intel Xeon)."]}}